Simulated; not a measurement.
{"reaction": "Ir(thd)(chd) → Ir(chd) + thd", "what": "Loss of thd from (1,3-cyclohexadiene)(2,2,6,6-tetramethyl-3,5-heptanedionato)iridium as a radical, in the gas", "ligands": {"thd": "2,2,6,6-tetramethyl-3,5-heptanedionato", "chd": "1,3-cyclohexadiene"}, "about": "Each species is calculated as one uncharged molecule in vacuum, in its lowest form found, whatever its form in a real solid, liquid or vapour. Molecules are chosen to fill series, and some have never been made.", "series": ["Loss of X from Ir(chd)X as a radical, in the gas"], "method": {"program": "The DFT code, in Gaussian basis sets, with all electrons and scalar relativity (X2C).", "structures": "Shapes, conformers and spins were searched with the learned potential OrbMol-v2. The lowest few of each spin were then relaxed in PBE0-D3(BJ), which also gave the harmonic vibrations. That used x2c-TZVPPall on C and H, and the energies' basis on other atoms.", "energies": "Single points on those structures, each with a search for lower electronic states, in x2c-TZVPPall (quadruple zeta from K on) with added diffuse functions, and with no counterpoise correction. Open shells are unrestricted, and so is a singlet where that lowers it. Each species has the spin that is lowest in ωB97M-V, which is the main method. ωB97M(2) is a double hybrid. Its second-order term can fail badly for a partly filled d shell, above all in the first row.", "thermal_terms": "An ideal gas at 1 bar, of rigid rotors with PBE0-D3(BJ)'s unscaled harmonic vibrations. The entropy of modes under about 100 cm⁻¹ is damped by Grimme's formula. Only one conformer counts, so entropies and free energies of floppy molecules are rough. All the methods share these terms, and the spin–orbit shift.", "charges_and_bond_orders": "Intrinsic charges and spin populations come from the DFT code's own form of intrinsic atomic orbitals, and bond orders are Wiberg–Mayer indices in similar orbitals.", "spin_orbit_coupling": "Its shift is that of self-consistent two-component PBE0, in a triple-zeta basis with spin–orbit core potentials on heavy atoms. A light degenerate radical has its first-order lowering instead, and a free F, Cl or Br atom has its hydride's shift plus that lowering (an atom's from the DFT code's built-in PBE atom)."}, "check_against_measurements": "This reaction counts as unchecked, as the check had too few cases like it. On 30 measured transition metals' bond enthalpies (nearly all to F, Cl or methyl, and none of them to Zr or Hf), ωB97M-V is off by a mean of 18 kJ/mol (4.8%), and passes the marks that were set beforehand.", "check_of_the_search": "Of 139 random reactions that were searched again, with 2.5 times the effort and other random starts, 0 of 263 species and 2 of 32 saddles came out over 4 kJ/mol lower. The largest fall in a barrier was 41 kJ/mol (13%). The reaction enthalpies moved by a mean of 0.1 kJ/mol (0.04%). That leaves out 1 whose repeat hadn't ended.", "products_less_reactants": {"enthalpy_at_298_K_kJ_per_mol": {"ωB97M-V": 513.0, "PBE0-D3(BJ)": 503.9, "r²SCAN-D4": 502.2, "ωB97M(2)": 530.5}, "agreement": "The 4 values agree on its sign. They span 28 kJ/mol, or 6% of ωB97M-V's.", "its_parts_kJ_per_mol": {"ωB97M-V electronic energy": 535.4, "spin–orbit shift": -8.7, "PBE0-D3(BJ) zero-point energy": -16.2, "heating to 298 K": 2.5}, "PBE0-D3(BJ)_entropy_at_298_K_J_per_mol_K": 239, "ωB97M-V_Gibbs_energy_at_1_bar_kJ_per_mol": {"298 K": 442, "500 K": 391, "700 K": 341}, "D3(BJ)_dispersion's_part_of_PBE0's_value_kJ_per_mol": 19.5}, "the_broken_bond_in_PBE0-D3(BJ)": {"ligand": "thd", "binds": "by 2 of its 2 possible donor atoms", "distances_Å": {"Ir–O": [2.022, 2.023]}, "sum_of_those_bonds'_orders": 0.78, "ligand's_intrinsic_charge_e": -0.48, "ligand's_Bader_charge_e": -0.62, "electronic_energy_to_part_the_unrelaxed_fragments_kJ_per_mol": 593, "their_relaxation_afterwards_kJ_per_mol": {"the rest": -15, "the ligand": -51}}, "ceilings_on_the_rate": {"method": "A rough ceiling, as no path was searched: the equilibrium constant, times the rate at which the two products would rejoin if every collision of hard spheres 5 Å across did so, and at most kT/h. A barrier to rejoining, a change of spin or the need to line up makes the real rate lower, perhaps by powers of ten. It's the forward rate alone, in the high-pressure limit, so a small molecule at a reactor's pressure can be far slower, and a surface far faster. The rates aren't checked against measurements, and an error of 10 kJ/mol changes one 8-fold at 300 °C. The methods share their entropies, whose error can be tenfold too, and isn't in the spread.", "200 °C": {"log10_of_the_rate_per_s": {"ωB97M-V": -34.3, "PBE0-D3(BJ)": -33.3, "r²SCAN-D4": -33.2, "ωB97M(2)": -36.3}, "spread_across_methods_in_powers_of_ten": 3.1, "in_ωB97M-V": {"set_by": "the products' parting", "ΔH_kJ_per_mol": 512, "log10_of_the_prefactor_of_exp(−ΔH/RT)_per_s": 22.2}}, "300 °C": {"log10_of_the_rate_per_s": {"ωB97M-V": -24.4, "PBE0-D3(BJ)": -23.6, "r²SCAN-D4": -23.4, "ωB97M(2)": -26.0}, "spread_across_methods_in_powers_of_ten": 2.6, "in_ωB97M-V": {"set_by": "the products' parting", "ΔH_kJ_per_mol": 512, "log10_of_the_prefactor_of_exp(−ΔH/RT)_per_s": 22.2}}, "400 °C": {"log10_of_the_rate_per_s": {"ωB97M-V": -17.5, "PBE0-D3(BJ)": -16.8, "r²SCAN-D4": -16.6, "ωB97M(2)": -18.8}, "spread_across_methods_in_powers_of_ten": 2.2, "in_ωB97M-V": {"set_by": "the products' parting", "ΔH_kJ_per_mol": 511, "log10_of_the_prefactor_of_exp(−ΔH/RT)_per_s": 22.2}}}, "species": [{"species": "Ir(thd)(chd)", "name": "(1,3-cyclohexadiene)(2,2,6,6-tetramethyl-3,5-heptanedionato)iridium", "formula": "C17H27IrO2", "spin": "singlet", "spins_tried": ["singlet", "triplet"], "starts_relaxed": {"by the learned potential": 54, "by DFT, until clearly higher": 4}, "in_PBE0-D3(BJ)": {"bonds_to_the_centre": [{"ligand": "thd", "count": 1, "binds": "by 2 of its 2 possible donor atoms", "distances_Å": {"Ir–O": [2.022, 2.023]}, "sum_of_those_bonds'_orders": 0.78, "ligand's_intrinsic_charge_e": -0.48}, {"ligand": "chd", "count": 1, "binds": "by 4 of its 4 possible donor atoms", "distances_Å": {"Ir–C": [2.069, 2.07, 2.102, 2.103]}, "sum_of_those_bonds'_orders": 2.2, "ligand's_intrinsic_charge_e": -0.22}], "angles_degrees": {"O–Ir–O": [88], "O–Ir–chd": [136]}, "centre's_charge_e": {"intrinsic": 0.7, "Bader": 0.77}, "dipole_moment_D": 1.37, "highest_filled_level_eV": -5.8, "orbital_gap_eV": 4.65, "zero_point_energy_kJ_per_mol": 1072.8, "entropy_at_298_K_J_per_mol_K": 632, "strongest_harmonic_infrared_bands_[cm⁻¹,km/mol]": [[1456, 111], [1577, 505], [1612, 420], [3041, 190], [3123, 204]], "atoms_Å": "Ir 0.000 0.000 0.000; C -2.855 2.320 2.955; C -3.202 0.837 2.794; C -2.580 0.039 3.943; C -4.715 0.669 2.827; C -2.561 0.348 1.498; O -1.301 0.508 1.463; C -3.326 -0.206 0.473; C -2.821 -0.629 -0.756; C -3.737 -1.165 -1.852; C -5.207 -1.201 -1.454; C -3.271 -2.584 -2.190; C -3.568 -0.265 -3.079; O -1.594 -0.602 -1.088; H -1.776 2.466 2.943; H -3.249 2.691 3.903; H -3.291 2.914 2.149; H -2.973 0.396 4.898; H -2.816 -1.024 3.855; H -1.496 0.151 3.947; H -5.204 1.237 2.033; H -5.011 -0.378 2.738; H -5.096 1.039 3.781; H -4.387 -0.278 0.626; H -5.379 -1.844 -0.589; H -5.793 -1.600 -2.284; H -5.591 -0.204 -1.228; H -3.869 -2.984 -3.012; H -3.386 -3.249 -1.332; H -2.223 -2.585 -2.487; H -3.898 0.754 -2.866; H -4.168 -0.651 -3.906; H -2.524 -0.230 -3.390; C 1.868 1.511 -1.725; C 2.022 2.131 -0.330; C 1.594 1.154 0.740; C 1.946 -0.218 0.671; C 1.798 -0.800 -0.641; C 1.327 0.104 -1.628; H 1.184 2.106 -2.332; H 2.825 1.499 -2.260; H 3.056 2.444 -0.148; H 1.410 3.031 -0.245; H 1.477 1.571 1.736; H 2.148 -0.833 1.538; H 1.884 -1.868 -0.793; H 0.993 -0.338 -2.563"}}, {"species": "Ir(chd)", "name": "(1,3-cyclohexadiene)iridium", "formula": "C6H8Ir", "spin": "doublet", "⟨S²⟩_in_ωB97M-V": 0.764, "spins_tried": ["doublet", "quartet"], "starts_relaxed": {"by the learned potential": 46, "by DFT, until clearly higher": 3}, "in_PBE0-D3(BJ)": {"bonds_to_the_centre": [{"ligand": "chd", "count": 1, "binds": "by 4 of its 4 possible donor atoms", "distances_Å": {"Ir–C": [2.036, 2.036, 2.157, 2.157]}, "sum_of_those_bonds'_orders": 2.56, "ligand's_intrinsic_charge_e": -0.12}], "centre's_charge_e": {"intrinsic": 0.12, "Bader": 0.04}, "centre's_intrinsic_spin_population": 0.87, "dipole_moment_D": 2.04, "highest_filled_level_eV": -4.44, "orbital_gap_eV": 2.54, "zero_point_energy_kJ_per_mol": 325.8, "entropy_at_298_K_J_per_mol_K": 349, "strongest_harmonic_infrared_bands_[cm⁻¹,km/mol]": [[352, 32], [616, 40], [1026, 27], [3028, 24], [3041, 70]], "atoms_Å": "Ir 0.000 0.000 0.000; C 2.596 -0.512 1.221; C 2.865 -0.442 -0.287; C 1.762 0.346 -0.959; C 1.367 1.622 -0.391; C 1.120 1.557 0.987; C 1.315 0.229 1.538; H 3.420 -0.084 1.802; H 2.488 -1.549 1.542; H 3.833 0.022 -0.507; H 2.889 -1.445 -0.718; H 1.746 0.285 -2.046; H 1.106 2.493 -0.979; H 0.655 2.374 1.524; H 0.925 0.068 2.541"}}, {"species": "thd", "name": "the neutral radical of the 2,2,6,6-tetramethyl-3,5-heptanedionato ligand", "formula": "C11H19O2", "smiles": "CC(C)(C)C(=O)C=C([O])C(C)(C)C", "spin": "doublet", "⟨S²⟩_in_ωB97M-V": 0.768}], "run_times": ["search over shapes, conformers and spins, with the learned potential OrbMol-v2, 3 runs (15 to 47 atoms): 52 to 912 s each on 4 vCPUs (AMD EPYC).", "PBE0-D3(BJ) relaxations and vibrations, in the DFT code (47 atoms): 1,302 s on 32 vCPUs (AMD EPYC).", "single points in four functionals, with PBE0's charges and bond orders, in the DFT code (47 atoms): 646 s on 32 vCPUs (AMD EPYC).", "PBE0-D3(BJ) relaxations and vibrations, in the DFT code (15 atoms): 421 s on 8 vCPUs (AMD EPYC).", "single points in four functionals, with PBE0's charges and bond orders, in the DFT code (15 atoms): 264 s on 8 vCPUs (AMD EPYC).", "PBE0-D3(BJ) relaxations and vibrations, in the DFT code (32 atoms): 229 s on 16 vCPUs (AMD EPYC).", "single points in four functionals, with PBE0's charges and bond orders, in the DFT code (32 atoms): 104 s on 16 vCPUs (AMD EPYC).", "PBE0 single points without and with spin–orbit coupling, in the DFT code (47 atoms): 87 s on 16 vCPUs (Intel Xeon).", "PBE0 single points without and with spin–orbit coupling, in the DFT code, 2 runs (15 to 32 atoms): 80 to 446 s each on 8 vCPUs (AMD EPYC).", "PBE0-D3(BJ) single points of the two unrelaxed fragments, in the DFT code (32 atoms): 33 s on 16 vCPUs (AMD EPYC)."]}